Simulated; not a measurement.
{"formula": "Cs2C2O4", "space_group": "P2_1/c", "property": "point defect", "of": {"defect": "N on O's site", "site": ["O", "4e", 0.2262, 0.0494, 0.3297]}, "method": {"name": "HSE06 supercell at one k-point, with the atoms held where r²SCAN left them after a search in PBEsol, and corrected for its size", "program": "VASP 6.6.1, with our DFT code for the band gap and the permittivities, and pydefect 0.10.1 for the correction"}, "notes": ["Only the nearest neighbours are listed, so longer bonds may be left out.", "The remaining notes are on the crystal's structure and ground state.", "The gap in r²SCAN is typically 20 to 30% too narrow, by our tests."], "caution": "Some of these results are doubtful; see the notes after them.", "structure": {"cell": {"a": 6.587, "b": 10.968, "c": 8.641, "beta": 97.28}, "sites": [["Cs", "4e", 0.2144, 0.2018, 0.0177], ["Cs", "4e", 0.2693, 0.5894, 0.1663], ["C", "4e", 0.1894, 0.5563, 0.7754], ["C", "4e", 0.3343, 0.6085, 0.6671], ["O", "4e", 0.046, 0.625, 0.8052], ["O", "4e", 0.2262, 0.0494, 0.3297], ["O", "4e", 0.2768, 0.6072, 0.5227], ["O", "4e", 0.5002, 0.152, 0.7657]], "relaxed_in": "r²SCAN", "starting_structure": "a measured one from the Crystallography Open Database"}, "values": {"host_band_gap_eV": 5.91, "stable_charges": [1, 0, -1], "transition_levels": [{"charges": "+1/0", "above_valence_band_eV": 3.02, "below_conduction_band_eV": 2.89}, {"charges": "0/-1", "above_valence_band_eV": 3.11, "below_conduction_band_eV": 2.8}]}, "ground_state": {"method": "r²SCAN", "program": "our DFT code", "energy_above_hull_meV_per_atom": 19, "magnetic_order": "none"}, "notes_on_the_results": {"notes": ["Charges from +3 to −1 were calculated, in a supercell of 64 atoms whose images lie 10.2 Å apart. There, at one mean-value k-point, away from Γ, VASP relaxed 16 defect structures with PBEsol, and then, with r²SCAN, the best at each charge that the defect held. A relaxation stops, often at its first step in the second functional, once it is predicted to gain under 4 meV more in the first or 8 meV in the second, and that gain is counted. One that runs out of steps may have up to 50 meV left. The size correction (after Kumagai and Oba) uses a static permittivity of 5.9 to 7.0 by axis. Of three sites it is on the one that is lowest at a charge of −1, by 0.02 and 0.11 eV in PBEsol. Its other charges were started only there, and on another site its levels may differ. Of the four sites that O has, only three were calculated.", "VASP then ran HSE06 on three of the defect's structures and on the perfect cell, with the atoms held. Those are the states that were stable in r²SCAN or might become so, and the hybrid hasn't tested any other charge. The valence-band top is the perfect cell's highest level, moved by r²SCAN's step from its k-point to the true top, and the gap of 5.9 eV is HSE06's by our DFT code.", "As the Fermi level rises through the gap, the defect's charge goes from +1 to 0, then −1. (+1/0) lies 3.02 eV above the valence-band top and 2.89 eV below the conduction-band bottom. (0/−1) lies 3.11 eV above the valence-band top and 2.80 eV below the conduction-band bottom.", "Counting from the valence-band top, the study from r²SCAN's energies, in the same gap, has (+1/0) at 2.98 eV; (0/−1) at 3.13 eV.", "At a charge of −1, it has 1 C at 1.28 Å, where O had 1 C at 1.26 Å. At a charge of 0, with one unpaired electron and 72% of the atoms' spin on one N, it has 1 C at 1.28 Å, where O had 1 C at 1.26 Å. At a charge of +1, it has 1 C at 1.19 Å, where O had 1 C at 1.26 Å, and one C atom has moved 0.8 Å away from the defect's site.", "At a charge of 0, HSE06 leaves a force of 0.8 eV/Å, net of any in the perfect cell, on an atom, so that state might gain up to some tenths of an eV by relaxing.", "The charge 0 is stable by only 0.04 eV, which is within this method's error, so it may not be stable at all. HSE06 often makes so wide a gap too narrow, by a few tenths of an eV or, in the widest, by over 2 eV, so levels may lie further from one edge or both than is given, and one just inside the true gap may be missed.", "The remaining notes are on the crystal's structure and ground state.", "Only estimates put some other structures of this formula higher, so one may still be lower. They rest partly on a stored DFT result in our DFT code's r²SCAN+rVV10, shifted by a fit to the scale of our DFT code's r²SCAN, and partly on a structure that a learned potential relaxed, and DFT didn't."], "on_the_method": {"known_error": "Only two deep acceptors' levels were checked, which were 0.06 and 0.13 eV deeper than measured."}}, "run_times": {"this_property": ["Our DFT code, r²SCAN single point (32 atoms, 20 k-points): 27 s on 4 vCPUs (AMD EPYC).", "Our DFT code, HSE06 single point with band energies (32 atoms, 12 k-points, bands at 2 k-points): 3.5 min on 16 vCPUs (AMD EPYC).", "Our DFT code, r²SCAN single point with band energies (32 atoms, 45 k-points, bands at 4 k-points): 11 s on 16 vCPUs (AMD EPYC).", "Our DFT code, r²SCAN DFPT Γ-point phonons, permittivity and Born charges with their ground state (32 atoms, 20 k-points, further k-points of its own for the field's response): 81 s on 16 vCPUs (AMD EPYC).", "pydefect, finite-size charge corrections, 17 runs: 2 to 3 s each on 4 vCPUs, summing to 46 s.", "Its runs, timed or not, include those on the perfect crystal, and the semilocal search for the defect's structures."]}}